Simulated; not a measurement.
{"formula": "ScOs2", "space_group": "P6_3/mmc", "property": "a structure, formation energy and energy above competing phases from up to four learned potentials", "method": {"name": "a look by learned potentials, starting from the crystal as relaxed in r²SCAN", "program": "UPET 0.3.1; MACE 0.3.16; ASE 3.30", "run_in": "the learned potential PET-MAD", "as_run": ["Learned potentials relaxed the crystal again, with its symmetry kept, so the structure and all values here come from their relaxations and not from DFT's. They give no moments and no gap. This is PET-MAD's structure."], "in_general": "Up to four learned potentials, and not DFT, relax the crystal, its elements and its likeliest competing phases: PET-MAD 1.6 and PET-OMATPES, which learned r²SCAN, and PET-OMat and MACE-MPA-0, which learned PBE. The first that suits it gives the values. None has dispersion or tells magnetic orders apart. For nine in ten dense, nonmagnetic crystals, volume was within 1% of r²SCAN's, and energy above competing phases within 25 meV per atom. ASE relaxes each structure, and our own scripts compare their energies. A gas is taken as a solid, with a fixed correction to r²SCAN's gas in the potentials that learned that functional."}, "notes": ["potential | learned from | space group | volume (Å³ per atom) | formation energy (eV per atom) | height above the lowest mixture (meV per atom) | height above the formula's lowest other listed structure (meV per atom)", "Fixed settings of the potentials' relaxations of a crystal and its competing phases, unless a run says otherwise: BFGS moves the atoms and the cell together, in steps of up to 0.15 Å, until the forces are under 0.003 eV/Å or ten energies in a row lie within 0.04 meV per atom. It stops after 300 steps, or fewer in a cell of over 20 atoms, and has then settled only if its energy moved by under 2 meV per atom in the last fifth of those steps."], "values": {"volume_in_a_learned_potential_at_its_own_relaxed_structure_in_Å³_per_atom": 16.47, "formation_energy_in_a_learned_potential_at_its_own_relaxed_structures_in_eV_per_atom": -0.438, "energy_above_competing_phases_in_a_learned_potential_at_its_own_relaxed_structures_in_meV_per_atom": -181}, "structure": {"cell": {"a": 5.185, "c": 8.512}, "sites": [["Sc", "4f", "1/3", "2/3", 0.0671], ["Os", "2a", 0, 0, 0], ["Os", "6h", 0.8265, 0.653, 0.25]], "relaxed_in": "r²SCAN", "starting_structure": "a calculated one from the Materials Project"}, "notes_on_the_results": {"notes": ["Learned potentials relaxed the crystal again, with its symmetry kept, so the structure and all values here come from their relaxations and not from DFT's. They give no moments and no gap. This is PET-MAD's structure.", "Relaxed ScOs₂: space group P6_3/mmc, 12 atoms in the primitive cell, 16.47 Å³ per atom, 14.30 g/cm³", "{\"group\": \"P6_3/mmc\", \"cell\": {\"a\": 5.19, \"c\": 8.471}, \"sites\": [[\"Sc\", \"4f\", \"1/3\", \"2/3\", 0.0657], [\"Os\", \"2a\", 0, 0, 0], [\"Os\", \"6h\", 0.8266, 0.6532, 0.25]]}", "Neighbours: Sc has 12 Os (6 at 3.03, 3 at 3.04 and 3 at 3.05 Å) and 4 Sc (1 at 3.12 and 3 at 3.20 Å). Os1 has 6 Os at 2.63 Å and 6 Sc at 3.05 Å [icosahedron]. Os2 has 6 Os (2 at 2.49, 2 at 2.63 and 2 at 2.70 Å) and 6 Sc (4 at 3.03 and 2 at 3.04 Å) [icosahedron].", "PET-MAD | r²SCAN | P6_3/mmc | 16.47 | −0.438 | −181 | −41", "PET-OMATPES | r²SCAN | P6_3/mmc | 16.63 | −0.438 | −178 | −38", "PET-OMat | PBE | P6_3/mmc | 16.85 | −0.393 | −173 | −27", "MACE-MPA-0 | PBE | P6_3/mmc | 16.79 | −0.387 | −169 | −32", "Each potential's energies are on its own scale. It relaxed the elements too, and the listed phases that were likeliest to compete: 4 compounds of other formulas and one other structure of this formula. In PET-MAD the energy above these competing phases is −181 meV per atom, which is the height above the mixture.", "In PET-MAD, PET-OMATPES and MACE-MPA-0, the lowest mixture is 56% Sc₃Os₂ (structure by analogy, space group I4/mmm) and 44% elemental Os (space group P6_3/mmc), by atoms. In PET-OMat, it is 67% ScOs (structure by analogy, space group Pm-3m) and 33% elemental Os (space group P6_3/mmc), by atoms. In each potential, the formula's lowest other listed structure is ScOs₂ (space group P6_3/mmc).", "Relaxing the crystal took 9 steps in PET-MAD, 8 steps in PET-OMATPES (from PET-MAD's result), 10 steps in PET-OMat and 8 steps in MACE-MPA-0."]}, "run_times": {"this_calculation": ["The learned potentials MACE-MPA-0, PET-MAD, PET-OMat and PET-OMATPES, relaxation in each, 10 runs: from 18 s (12 atoms) to 34 s (24 atoms) on 4 vCPUs (AMD EPYC), summing to 4.4 min."]}}